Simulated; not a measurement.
{"formula": "Sr4NiZn3", "space_group": "Pmm2", "property": "electric field gradients and quadrupole couplings", "method": {"name": "r²SCAN", "program": "our DFT code", "known_error": "In our tests on 74 crystals, 83 quadrupole couplings of various elements lay typically 10% from the measured ones, and within 25% four times in five, though small ones can be far off."}, "notes": ["The gradients are for atoms at rest. Vzz is the tensor's principal value of largest size. A coupling is the size of eQVzz/h, for the isotope's tabulated quadrupole moment Q (Stone, IAEA, INDC(NDS)-0833, 2021). A site's number counts its element's sites in the structure's order.", "The gradient at Ni is less sure than the known error says. In our repeats of gradients over 0.3 × 10²¹ V/m² that passed our other checks, our DFT code's and VASP's sizes differed by over a quarter at 17 of 48 sites of Ni and 12 of 44 of Ir, against 4% of all others."], "caution": "Some of these results are doubtful; see the notes after them.", "values": {"sites": {"Sr1": {"Vzz_1e21_V_per_m2": -1.13, "asymmetry": 0.51, "isotope": "87Sr", "quadrupole_coupling_size_MHz": 8.32, "highest_NQR_line_MHz": 1.36}, "Sr2": {"Vzz_1e21_V_per_m2": -3.63, "asymmetry": 0.15, "isotope": "87Sr", "quadrupole_coupling_size_MHz": 26.8, "highest_NQR_line_MHz": 4.45}, "Sr3": {"Vzz_1e21_V_per_m2": 2.13, "asymmetry": 0.98, "isotope": "87Sr", "quadrupole_coupling_size_MHz": 15.7, "highest_NQR_line_MHz": 2.41}, "Sr4": {"Vzz_1e21_V_per_m2": -2.94, "asymmetry": 0.06, "isotope": "87Sr", "quadrupole_coupling_size_MHz": 21.7, "highest_NQR_line_MHz": 3.61}, "Ni": {"Vzz_1e21_V_per_m2": 1.71, "asymmetry": 0.06, "isotope": "61Ni", "quadrupole_coupling_size_MHz": 6.69, "highest_NQR_line_MHz": 3.35}, "Zn1": {"Vzz_1e21_V_per_m2": 3.62, "asymmetry": 0.71, "Vzz_axis": "along b", "isotope": "67Zn", "quadrupole_coupling_size_MHz": 10.7, "highest_NQR_line_MHz": 2.96}, "Zn2": {"Vzz_1e21_V_per_m2": -5.96, "asymmetry": 0.51, "Vzz_axis": "along a", "isotope": "67Zn", "quadrupole_coupling_size_MHz": 17.6, "highest_NQR_line_MHz": 5.04}, "Zn3": {"Vzz_1e21_V_per_m2": 3.66, "asymmetry": 0.48, "Vzz_axis": "along b", "isotope": "67Zn", "quadrupole_coupling_size_MHz": 10.8, "highest_NQR_line_MHz": 3.11}}}, "structure": {"cell": {"a": 4.43, "b": 4.592, "c": 11.751}, "sites": [["Sr", "1a", 0, 0, 0], ["Sr", "1b", 0, 0.5, 0.4796], ["Sr", "1c", 0.5, 0, 0.7031], ["Sr", "1d", 0.5, 0.5, 0.2089], ["Ni", "1a", 0, 0, 0.3069], ["Zn", "1b", 0, 0.5, 0.7919], ["Zn", "1c", 0.5, 0, 0.3936], ["Zn", "1d", 0.5, 0.5, 0.9073]], "relaxed_in": "r²SCAN", "starting_structure": "a calculated one from the Alexandria database"}, "ground_state": {"method": "r²SCAN", "program": "our DFT code", "energy_above_hull_meV_per_atom": 32, "magnetic_order": "none"}, "notes_on_the_results": {"notes": ["At Sr1, Sr2, Sr3, Sr4 and Ni, a coarser mesh of k-points may change the gradient by up to a quarter, or by 0.04 × 10²¹ V/m² where it is small.", "Where the asymmetry is near 1, Vzz's sign and axis say little."]}, "run_times": {"this_property": ["Our DFT code, r²SCAN single point with electric field gradients, 2 runs (8 atoms): 24 s (792 k-points) and 58 s (1,680 k-points) on 16 vCPUs (AMD EPYC)."]}}